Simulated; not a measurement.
{"formula": "MgZnSeS", "space_group": "P3m1", "property": "Pockels effect", "method": {"name": "r²SCAN perturbation theory for χ⁽²⁾, the Raman tensors, the Born charges and the vibrations at Γ, in a clamped cell at 0 K and at low optical frequency", "program": "The DFT code, with our own scripts for combining those by Veithen, Gonze and Ghosez's formula", "known_error": "In our tests on ten bulk crystals with gaps over 1.5 eV in r²SCAN, a main entry was typically 16% from the measured one and 0.6 to 1.3 times it, but three or four times off against films of AlN and GaN, and other entries were rougher."}, "notes": ["r is in Voigt's notation, with x along a and z along c. Symmetry gives the entries that aren't listed, and all change sign in the inverted crystal.", "Each largest value is over all polarisations of the light and directions of the field. The field's sense, which isn't given, is the one that makes r positive, and its parts' signs follow that.", "A field E changes the refractive index n by −n³rE/2.", "The remaining notes are on the crystal's structure and ground state.", "The gap in r²SCAN is typically 20 to 30% too narrow, by our tests."], "values": {"largest_r_pm_per_V": 1.74, "largest_n3r_pm_per_V": 18.7, "largest_n3r_over_the_permittivity_along_the_field_pm_per_V": 2.29, "of_the_largest_r": {"light_polarised": "at θ = 77° from z and φ = −30° from x", "field": "at θ = 71° from z and φ = −30° from x", "electrons_part_pm_per_V": 1.23, "ions_part_pm_per_V": 0.51, "clamped_permittivity_along_the_field": 8.14, "vibrations_that_give_most": [{"frequency_cm-1": 226, "part_pm_per_V": 0.28, "kinetic_energy": "72% on S and 28% on Zn"}, {"frequency_cm-1": 305, "part_pm_per_V": 0.11, "kinetic_energy": "77% on Mg and 23% on Se"}, {"frequency_cm-1": 202, "part_pm_per_V": 0.1, "kinetic_energy": "66% on Zn and 27% on Se"}]}, "r_pm_per_V": {"r22": 1.53, "r13": 0.61, "r51": 0.43, "r33": -0.06}, "electrons_parts_pm_per_V": {"r22": 0.95, "r13": 0.53, "r51": 0.53, "r33": -0.64}, "ions_parts_pm_per_V": {"r22": 0.58, "r13": 0.08, "r51": -0.1, "r33": 0.58}, "refractive_indices_for_light_polarised": {"across c": 2.206, "along c": 2.212}}, "structure": {"cell": {"a": 3.995, "c": 6.586}, "sites": [["Mg", "1a", 0, 0, 0], ["Zn", "1b", "1/3", "2/3", 0.4793], ["Se", "1b", "1/3", "2/3", 0.8512], ["S", "1a", 0, 0, 0.3727]], "relaxed_in": "r²SCAN", "starting_structure": "a calculated one from the Open Quantum Materials Database"}, "ground_state": {"method": "r²SCAN", "program": "dft", "energy_above_hull_meV_per_atom": 86, "magnetic_order": "none"}, "notes_on_the_results": {"notes": ["The electrons' response keeps r²SCAN's own gap, which is about 2.3 eV on its k-mesh, though a mesh can miss the band edges. The cell is clamped, as above its acoustic resonances, so the part that a piezoelectric strain adds is left out.", "The product n³r is largest for about the same light and field as r.", "The ratio of n³r to the clamped permittivity along the field is largest for about the same light and field as r."]}, "run_times": {"this_property": ["r²SCAN DFPT Raman tensors and χ⁽²⁾ with their ground state (4 atoms, 144 k-points, 600-point k-mesh for the density and further k-points of its own for the field's response): 2.9 min on 16 vCPUs (Intel Xeon).", "r²SCAN DFPT Γ-point phonons, permittivity and Born charges with their ground state (4 atoms, 196 k-points, further k-points of its own for the field's response): 20 s on 4 vCPUs (AMD EPYC).", "Together these used 47 vCPU-minutes."]}}